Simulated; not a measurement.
{"formula": "BaRuZn2Ga", "space_group": "P4/mmm", "property": "electric field gradients and quadrupole couplings", "method": {"name": "r²SCAN", "program": "dft", "known_error": "In our tests on 74 crystals, 83 quadrupole couplings of various elements lay typically 10% from the measured ones, and within 25% four times in five, though small ones can be far off."}, "notes": ["The gradients are for atoms at rest. Vzz is the tensor's principal value of largest size. A coupling is the size of eQVzz/h, for the isotope's tabulated quadrupole moment Q (Stone, IAEA, INDC(NDS)-0833, 2021)."], "caution": "Some of these results are doubtful; see the notes after them.", "structure": {"cell": {"a": 4.905, "c": 4.776}, "sites": [["Ba", "1a", 0, 0, 0], ["Ru", "1d", 0.5, 0.5, 0.5], ["Zn", "2e", 0, 0.5, 0.5], ["Ga", "1c", 0.5, 0.5, 0]], "relaxed_in": "r²SCAN", "starting_structure": "a calculated one from the Open Quantum Materials Database"}, "values": {"sites": {"Ba": {"Vzz_1e21_V_per_m2": -0.06, "asymmetry": 0.0, "isotope": "137Ba", "quadrupole_coupling_size_MHz": 0.343, "highest_NQR_line_MHz": 0.171}, "Ru": {"Vzz_1e21_V_per_m2": 0.43, "asymmetry": 0.0, "isotope": "101Ru", "quadrupole_coupling_size_MHz": 4.76, "highest_NQR_line_MHz": 1.43}, "Zn": {"Vzz_1e21_V_per_m2": -11.8, "asymmetry": 0.09, "isotope": "67Zn", "quadrupole_coupling_size_MHz": 34.9, "highest_NQR_line_MHz": 10.4}, "Ga": {"Vzz_1e21_V_per_m2": -18.0, "asymmetry": 0.0, "Vzz_axis": "along c (towards a neighbouring Ru)", "isotope": "69Ga", "quadrupole_coupling_size_MHz": 74.5, "highest_NQR_line_MHz": 37.2}}}, "ground_state": {"method": "r²SCAN", "program": "dft", "energy_above_hull_meV_per_atom": 0, "magnetic_order": "none"}, "notes_on_the_results": {"notes": ["By Löwdin's projections, Ga's p orbital along the axis of Vzz holds 0.93 electrons, and the two across it 0.71 each on average. These counts move charge from anions to cations, so they compare only between sites with like neighbours, and to about 0.03 electron. In our tests such counts followed large changes of a gradient, but not always those of about 10%.", "At Ba, Ru and Zn, a coarser mesh of k-points may change the gradient by up to a quarter, or by 0.04 × 10²¹ V/m² where it is small."]}, "run_times": {"this_property": ["r²SCAN single point with electric field gradients, 2 runs (5 atoms): 21 s (1,600 k-points) and 35 s (3,528 k-points) on 4 vCPUs (AMD EPYC).", "r²SCAN single point (5 atoms, 700 k-points): 13 s on 4 vCPUs (AMD EPYC).", "Together these used 4.6 vCPU-minutes."]}}